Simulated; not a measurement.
{"material": "amorphous Co₅₉Fe₂₈Y₁₃", "nominal_atomic_percent": {"Co": 59.0, "Fe": 28.0, "Y": 13.0}, "how_its_cells_were_made": "The learned potential PET-OMat-S 1.0 cooled 4 melts of about 100 atoms (starting temperature 1600 to 1900 K) at 12 to 15 K/ps, with its pressure corrected to DFT's, to 45% of their starting temperature, and then to 300 K in a few ps. VASP, in r²SCAN at one k-point, with collinear spin from a ferromagnetic start, then relaxed each glass's atoms and volume at 0 K. So fast a quench leaves more disorder than a real glass has, and the composition may really crystallise or unmix.", "cell": "Number 4 of 4. One cell's values scatter about the glass's.", "atoms_in_the_cell": {"Co": 59, "Fe": 28, "Y": 13}, "structure": {"method": "A learned potential's quench, relaxed in r²SCAN by VASP.", "cubic_cell_side_angstrom": 11.107, "positions_angstrom": {"Co": [[9.92, 8.77, 6.29], [10.14, 6.25, 6.21], [0.29, 5.59, 4.15], [2.15, 2.95, 6.84], [1.72, 1.15, 1.59], [1.41, 0.7, 6.13], [1.23, 5.71, 7.72], [4.94, 9.24, 0.94], [10.41, 10.95, 9.58], [5.25, 1.71, 4.11], [8.41, 7.13, 7.79], [6.67, 11.06, 4.48], [0.35, 10.0, 7.76], [8.03, 5.04, 6.5], [5.03, 6.31, 9.02], [5.06, 4.03, 9.76], [4.28, 6.15, 4.83], [0.98, 3.49, 9.03], [5.35, 4.2, 3.39], [10.32, 7.8, 4.23], [0.65, 1.31, 8.21], [10.62, 1.66, 1.86], [3.0, 10.35, 7.13], [10.85, 7.47, 8.06], [3.61, 3.34, 4.59], [9.21, 9.17, 8.56], [0.36, 10.45, 0.68], [2.76, 7.13, 9.45], [1.09, 9.46, 5.65], [7.77, 2.9, 7.29], [6.33, 1.17, 6.59], [4.71, 8.53, 7.58], [3.77, 2.38, 2.25], [5.74, 6.59, 2.37], [4.96, 10.41, 5.89], [7.25, 9.23, 6.9], [9.07, 7.06, 10.01], [7.23, 1.29, 0.18], [6.36, 2.62, 2.07], [0.98, 1.39, 10.52], [0.7, 6.15, 10.09], [5.51, 0.36, 1.83], [7.49, 7.74, 0.92], [5.85, 8.32, 4.95], [3.69, 1.33, 5.88], [8.93, 9.36, 2.16], [8.14, 7.36, 5.53], [7.9, 7.44, 3.19], [9.31, 0.35, 0.53], [2.95, 5.27, 10.85], [1.99, 8.37, 7.76], [6.68, 5.97, 10.93], [9.05, 5.58, 4.21], [1.74, 7.98, 3.66], [5.7, 10.61, 8.13], [10.02, 4.16, 2.79], [7.19, 10.02, 0.55], [2.87, 2.94, 0.1], [3.37, 0.16, 0.35]], "Fe": [[4.99, 2.09, 0.15], [6.7, 8.35, 9.45], [4.02, 9.15, 9.71], [7.9, 0.4, 2.52], [7.0, 3.62, 10.97], [3.02, 4.56, 8.62], [2.24, 4.89, 5.61], [4.1, 7.98, 3.14], [8.67, 2.79, 1.44], [3.41, 8.48, 5.53], [8.93, 5.0, 0.04], [10.0, 5.26, 8.74], [8.3, 9.45, 4.5], [6.37, 9.32, 2.8], [9.27, 9.21, 10.94], [4.62, 6.99, 0.27], [6.18, 6.81, 6.96], [1.84, 10.39, 9.62], [4.96, 4.5, 1.03], [6.64, 5.77, 4.55], [7.33, 5.17, 8.81], [6.41, 2.03, 9.02], [7.6, 5.02, 2.17], [5.47, 10.97, 10.38], [0.26, 8.55, 9.97], [1.22, 7.13, 5.79], [3.5, 6.53, 7.07], [7.8, 10.82, 9.39]], "Y": [[5.23, 3.97, 6.67], [2.26, 8.49, 0.9], [3.53, 1.51, 8.77], [9.33, 2.48, 9.56], [10.4, 7.0, 1.61], [1.16, 2.58, 3.91], [2.73, 5.41, 2.61], [7.91, 2.83, 4.38], [3.32, 10.77, 3.57], [0.42, 3.92, 0.59], [10.6, 3.61, 6.43], [10.9, 10.55, 3.48], [9.17, 0.36, 6.66]]}}, "density": {"method": "The volume that VASP's r²SCAN gave after the learned potential's quench.", "known_error": "Against 31 measured amorphous metals it was 3% high on average, and its root-mean-square error in a change was 9%.", "g_per_cm3": 7.51}}